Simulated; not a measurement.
{"formula": "LaCr6S8", "space_group": "R-3", "property": "altermagnetism and spin splitting", "method": {"name": "r²SCAN", "program": "dft", "known_error": "Its classing of a given order agreed with a second analysis for all 137 antiferromagnets in our tests, so it is as sure as the calculated order and structure."}, "notes": ["These values belong to the calculated collinear order, which may well not be the real one, and another order would have others.", "The remaining notes are on the crystal's structure and ground state.", "r²SCAN can give a metal moments that are too large, or that the real one lacks, and can choose the wrong order.", "r²SCAN's large moments on Cr made several metals' volumes over 5% too large in our tests.", "r²SCAN puts the magnetic metals Cr, Fe and Co too low in energy beside many of their compounds, so this crystal's energy above the hull may be too high."], "caution": "The crystal's structure or ground state is in some doubt; see the notes after the results.", "values": {"is_altermagnet": false, "largest_spin_moment_within_a_sphere_μB": 2.89}, "structure": {"cell": {"a": 9.191, "c": 11.4}, "sites": [["La", "3a", 0, 0, 0], ["Cr", "18f", 0.0218, 0.194, 0.3937], ["S", "6c", 0, 0, 0.2516], ["S", "18f", 0.0151, 0.3902, 0.2504]], "relaxed_in": "r²SCAN", "starting_structure": "a guess, made by putting other elements into another crystal's structure, and relaxing or resizing it with learned potentials"}, "ground_state": {"method": "r²SCAN", "program": "dft", "energy_above_hull_meV_per_atom": 37, "magnetic_order": "antiferromagnetic"}, "notes_on_the_results": {"notes": ["In the calculated order, spins are opposed in 2/3 of the Cr–Cr pairs at 2.93 Å and in 7/9 at 2.96 Å. The real crystal's pattern can be another.", "It isn't an altermagnet, since a translation takes one spin's atoms to the other's, which makes the two spins' bands the same at every k-point. None of the orders that were searched is one.", "The remaining notes are on the crystal's structure and ground state.", "A non-collinear magnetic order, of which none was calculated, is likely to be lower.", "In its magnetic order, a distortion strains the crystal by up to 1.2% and shifts atoms by up to 0.08 Å, which is averaged out in the structure that is given.", "The ground state's bands, in r²SCAN, touch or overlap only slightly, and that functional can close a real gap."]}}